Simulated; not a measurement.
{"formula": "Na3Ca2NbSe6", "space_group": "C2/m", "property": "Bader charges", "method": {"name": "r²SCAN+rVV10, with Bader's analysis of the density", "program": "our DFT code", "known_error": "In our tests on over 100 crystals, our DFT code's and VASP's mean charges of an element differed by 0.01 e in the median, and by about 0.3 e at most, in perchlorates, where our DFT code's match a calculation with all the electrons."}, "notes": ["A Bader charge is not an oxidation state: in a salt it's usually smaller, and in an alloy it also counts how the atoms share the space.", "Our own script averages the atoms' charges, and gives any maximum of the density on a bond between two like atoms of a non-metal or metalloid to those atoms."], "caution": "The crystal's structure or ground state is in some doubt; see the notes after the results.", "structure": {"cell": {"a": 7.036, "b": 12.19, "c": 7.169, "beta": 109.31}, "sites": [["Na", "2a", 0, 0, 0], ["Na", "4g", 0, 0.328, 0], ["Ca", "4h", 0, 0.1664, 0.5], ["Nb", "2d", 0, 0.5, 0.5], ["Se", "4i", 0.2748, 0, 0.7258], ["Se", "8j", 0.2281, 0.348, 0.7283]], "relaxed_in": "r²SCAN+rVV10", "starting_structure": "a calculated one from the Alexandria database"}, "values": {"mean_charges_e": {"Na": 0.86, "Ca": 1.47, "Nb": 1.94, "Se": -1.24}, "mean_basin_volumes_Å3": {"Na": 9.5, "Ca": 13.4, "Nb": 13.5, "Se": 36.9}}, "ground_state": {"method": "r²SCAN+rVV10", "program": "our DFT code", "energy_above_hull_meV_per_atom": 29, "magnetic_order": "none"}, "notes_on_the_results": {"notes": ["The remaining notes are on the crystal's structure and ground state.", "At its size, the gap in r²SCAN+rVV10 is typically 20 to 40% too narrow, by our tests, and can be under half the real one."]}, "run_times": {"this_property": ["Our DFT code, r²SCAN+rVV10 single point with Bader charges (12 atoms, 135 k-points): 17 s on 16 vCPUs (Intel Xeon)."]}}